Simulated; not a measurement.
{"material": "amorphous SiO₂/largely crystalline HfO₂ with an oxide layer of 75% Li and 25% W", "family": "dipole layers between amorphous silica and largely crystalline hafnia", "design": {"dopant": "Li", "codopant": "W", "share": 25}, "added_cations_1e14_per_cm2": {"Li": 5.44, "W": 1.81}, "method": "Learned potentials made this structure. NEP89 quenched the two films, and PET-MAD relaxed them, and then, with every mass set to 25 u, melted the middle of the stack at 5000 K, held it at 3200 K for 4.5 ps, cooled it to 1400 K in 9 ps and then to 100 K, and relaxed it. r²SCAN at 500 eV (PAW, Γ point, dipole correction) then relaxed it for up to 12 steps, towards 0.12 eV/Å. Atoms tagged 0 stayed where the potentials put them, and those tagged 2 moved as one body. The undoped stacks' and crystalline oxides' values were calculated beforehand in the DFT code, with the same PAW files. A threshold shift is the vacuum step of a blank, which is the same stack with a layer of HfO₂, less this stack's.", "check_against_measurements": "This method missed its check: for six elements, differences between mean shifts were 0.32 V off, where 0.25 was allowed and predicting no change gives 0.44. That supports a large change's direction, and not its size. The other quantities are unchecked. No measured shift was compared for Li. No measured shift was compared for W.", "limits": "There is no silicon channel, gate metal or fixed charge, and the layer was put at the interface by hand. The potentials have no explicit long-range electrostatics. PET-MAD's energies favour large dipoles more than r²SCAN's do, so it probably exaggerates differences between layers. The slab's free faces can set its gap. The melt's height is fixed by an assumed volume for each oxide, which the added thickness mostly repeats.", "note": "This is one small glass. Its step scatters from glass to glass by 0.6 to 1.2 V, depending on the layer, so only the mean of many is a prediction. A state's shares are as the DFT code divides it among the atoms, and another division would give other shares.", "zero_of_the_shifts": "The blank only adds HfO₂ to HfO₂, which should shift nothing, yet its vacuum step lies 0.26 ± 0.05 V from that of the stack with no layer, for an unknown cause. So the zero of these shifts is unsure by about that much, and those from the blank were mostly more negative than the measured ones.", "threshold_shift_of_all_cells_V": {"mean": -0.741, "standard_error": 0.079, "cells": 127, "mean_from_the_stack_with_no_layer": -0.474}, "r2SCAN": {"vacuum_step_hafnia_less_silica_eV": -0.997, "slab_gap_eV": 3.825, "highest_filled_state_shares": {"O": 0.96, "Si": 0.01, "Hf": 0.01, "Li": 0.01, "W": 0.01}, "lowest_empty_state_shares": {"O": 0.36, "Si": 0.01, "Hf": 0.05, "Li": 0.01, "W": 0.57}, "threshold_shift_V": -0.01, "largest_force_left_eV_per_angstrom": 0.175, "dopants": {"Li": {"effective_coordination_number": 2.8, "oxygen_bond_angstrom": 1.961, "share_of_its_oxygens_on_Si": 0.31, "share_of_its_oxygens_on_Hf": 0.62}, "W": {"effective_coordination_number": 4.54, "oxygen_bond_angstrom": 1.85, "share_of_its_oxygens_on_Si": 0.3, "share_of_its_oxygens_on_Hf": 0.5}}, "Si_O_Si_bridges": 44, "oxygens_on_one_Si": 8, "O_O_bonds": 0}, "structure_from_the_learned_potentials": {"cell_angstrom": [10.5, 10.5, 28.0], "elements": "O Si O Si O O O O O O Si O Si O O O O Si O Si O O O Si O O Si O O O O Si Si Si O O Si O Si O O O O O O O Si Si Si O Si O Si Si O Si O O O O Si O Si Si O O O O O O Si O O Hf O O Hf Hf Hf Hf O Hf O O Hf O Hf Hf Hf Hf O Hf O O O Hf O O Hf Hf O O O O O O O O O O O Hf Hf O O O O O Hf O Hf Hf O Hf Hf O O O Hf O O O O O O O Hf O O O O O O O Li Li O Li Li Li O W O O O O O W Li O O", "tags": "01110011101001001010010001100110000011100011000111010000011110111111101121121222211212222111122112211222212212121121222121121112222112111112121111111111111111111", "positions_angstrom": [[3.092, 1.121, 7.486], [1.719, 10.439, 10.566], [5.208, 6.041, 9.8], [4.374, 9.612, 11.887], [2.183, 6.984, 5.695], [3.866, 6.94, 7.735], [1.924, 1.547, 9.988], [10.31, 6.979, 10.434], [0.169, 10.441, 11.133], [9.058, 6.115, 8.404], [9.878, 1.348, 11.452], [5.565, 9.463, 7.328], [1.804, 0.98, 8.451], [0.002, 4.415, 9.265], [3.583, 2.873, 5.672], [0.832, 9.074, 6.333], [9.572, 2.11, 10.048], [8.568, 6.41, 6.894], [1.795, 9.885, 9.049], [7.041, 9.083, 7.889], [3.903, 4.361, 7.969], [9.91, 7.835, 13.077], [1.005, 6.893, 8.006], [4.42, 4.039, 6.455], [9.868, 6.897, 6.004], [2.749, 9.71, 11.547], [5.207, 0.156, 14.592], [9.535, 0.22, 5.325], [8.294, 2.97, 7.954], [7.448, 3.396, 12.671], [5.128, 0.314, 11.182], [8.001, 0.454, 5.858], [0.483, 0.132, 6.06], [3.167, 1.306, 5.881], [6.786, 10.088, 5.12], [8.024, 4.979, 6.271], [2.55, 5.417, 11.575], [5.045, 8.143, 11.496], [7.803, 4.74, 11.804], [7.524, 7.674, 7.135], [7.779, 2.079, 5.679], [0.487, 0.898, 7.507], [7.333, 8.998, 9.452], [9.22, 5.429, 12.249], [7.997, 10.326, 7.387], [5.934, 3.531, 6.661], [3.774, 6.914, 6.091], [9.093, 3.476, 9.326], [1.264, 3.223, 13.254], [8.535, 2.004, 14.6], [7.532, 3.424, 6.603], [3.992, 5.877, 12.148], [3.947, 5.738, 8.842], [5.308, 9.598, 5.731], [4.627, 8.132, 5.379], [0.841, 7.464, 6.482], [4.285, 0.281, 5.313], [2.29, 2.463, 14.231], [6.308, 1.038, 13.654], [8.391, 1.016, 12.068], [7.653, 1.861, 13.283], [4.343, 5.45, 5.627], [0.024, 6.064, 9.053], [5.262, 6.541, 11.362], [7.996, 4.234, 10.267], [1.4, 6.338, 12.302], [2.125, 3.943, 12.045], [2.657, 5.625, 9.931], [5.804, 9.661, 15.709], [1.712, 0.873, 5.248], [10.307, 6.641, 12.085], [6.654, 5.899, 11.922], [3.792, 3.119, 20.873], [6.756, 8.594, 17.139], [3.205, 4.854, 15.082], [8.992, 8.366, 22.828], [1.21, 8.298, 17.35], [10.289, 3.115, 22.456], [2.378, 8.367, 21.355], [5.041, 3.115, 22.458], [6.513, 10.115, 21.066], [6.672, 1.661, 17.593], [0.319, 4.193, 14.158], [9.042, 6.614, 20.87], [9.259, 10.091, 18.692], [8.992, 1.368, 22.828], [10.289, 6.614, 22.456], [10.29, 10.114, 22.457], [7.626, 1.365, 21.352], [1.431, 4.854, 17.596], [2.586, 8.319, 19.237], [3.892, 2.933, 18.748], [5.826, 3.377, 18.485], [9.041, 10.114, 20.871], [3.743, 8.368, 22.831], [6.765, 4.798, 17.204], [10.137, 10.41, 14.078], [3.743, 4.872, 22.832], [2.377, 4.868, 21.356], [3.906, 6.746, 18.708], [5.196, 5.922, 17.541], [0.933, 4.865, 22.878], [3.743, 1.368, 22.83], [8.993, 4.867, 22.829], [1.264, 6.617, 21.067], [2.493, 6.636, 17.257], [9.043, 3.115, 20.87], [6.186, 8.364, 22.876], [7.81, 1.482, 19.253], [6.514, 3.115, 21.067], [4.689, 3.324, 13.35], [5.04, 10.114, 22.457], [9.34, 3.6, 15.385], [10.116, 9.486, 16.687], [6.185, 1.365, 22.879], [7.858, 8.422, 19.144], [1.264, 3.115, 21.069], [1.264, 10.117, 21.068], [7.627, 4.865, 21.352], [8.128, 3.022, 17.159], [2.376, 1.366, 21.356], [9.173, 6.62, 18.743], [10.338, 1.286, 18.65], [7.626, 8.366, 21.353], [3.61, 10.088, 18.704], [0.111, 4.789, 19.125], [4.901, 1.048, 18.208], [3.792, 10.116, 20.872], [5.04, 6.614, 22.456], [6.513, 6.615, 21.066], [3.792, 6.618, 20.872], [7.976, 4.877, 19.076], [2.746, 3.228, 17.176], [0.935, 8.366, 22.88], [0.092, 3.433, 16.957], [7.977, 4.965, 15.479], [9.433, 3.087, 18.776], [2.888, 4.867, 19.184], [10.418, 6.386, 17.12], [0.935, 1.364, 22.88], [2.294, 9.991, 17.267], [6.185, 4.864, 22.878], [5.032, 8.556, 18.27], [2.638, 1.369, 19.284], [2.265, 6.484, 14.728], [4.978, 1.925, 12.114], [5.568, 3.449, 15.995], [9.056, 8.594, 9.998], [6.759, 10.361, 10.546], [8.725, 6.579, 15.78], [10.411, 8.372, 18.936], [3.99, 3.251, 14.932], [4.324, 1.289, 15.312], [7.675, 6.758, 17.299], [7.684, 10.356, 17.37], [1.081, 8.01, 15.224], [4.424, 9.736, 13.509], [9.969, 8.882, 14.806], [1.468, 1.395, 17.513], [8.28, 8.353, 15.267], [0.243, 2.237, 12.453]]}, "structure_after_r2SCAN": {"cell_angstrom": [10.5, 10.5, 28.0], "elements": "O Si O Si O O O O O O Si O Si O O O O Si O Si O O O Si O O Si O O O O Si Si Si O O Si O Si O O O O O O O Si Si Si O Si O Si Si O Si O O O O Si O Si Si O O O O O O Si O O Hf O O Hf Hf Hf Hf O Hf O O Hf O Hf Hf Hf Hf O Hf O O O Hf O O Hf Hf O O O O O O O O O O O Hf Hf O O O O O Hf O Hf Hf O Hf Hf O O O Hf O O O O O O O Hf O O O O O O O Li Li O Li Li Li O W O O O O O W Li O O", "tags": "01110011101001001010010001100110000011100011000111010000011110111111101121121222211212222111122112211222212212121121222121121112222112111112121111111111111111111", "positions_angstrom": [[3.092, 1.121, 7.486], [1.719, 10.274, 10.482], [5.201, 6.046, 9.81], [4.293, 9.544, 11.926], [2.183, 6.984, 5.695], [3.866, 6.94, 7.735], [1.931, 1.429, 10.014], [10.402, 6.917, 10.393], [0.099, 10.242, 10.873], [9.058, 6.115, 8.404], [9.938, 1.202, 11.278], [5.565, 9.463, 7.328], [1.804, 0.98, 8.451], [0.028, 4.385, 9.191], [3.583, 2.873, 5.672], [0.832, 9.074, 6.333], [9.642, 2.068, 9.943], [8.568, 6.41, 6.894], [1.877, 9.83, 8.943], [7.041, 9.083, 7.889], [3.903, 4.361, 7.969], [10.066, 7.819, 12.905], [1.005, 6.893, 8.006], [4.42, 4.039, 6.455], [9.868, 6.897, 6.004], [2.66, 9.525, 11.545], [5.378, 0.185, 14.504], [9.535, 0.22, 5.325], [8.294, 2.97, 7.954], [7.576, 3.333, 12.63], [4.948, 0.218, 11.093], [8.001, 0.454, 5.858], [0.483, 0.132, 6.06], [3.167, 1.306, 5.881], [6.786, 10.088, 5.12], [8.024, 4.979, 6.271], [2.592, 5.282, 11.49], [5.052, 8.085, 11.628], [7.841, 4.699, 11.776], [7.524, 7.674, 7.135], [7.779, 2.079, 5.679], [0.487, 0.898, 7.507], [7.334, 9.002, 9.453], [9.238, 5.417, 12.205], [7.997, 10.326, 7.387], [5.934, 3.531, 6.661], [3.774, 6.914, 6.091], [9.127, 3.45, 9.292], [1.471, 2.961, 12.994], [8.502, 1.794, 14.514], [7.532, 3.424, 6.603], [3.982, 5.811, 12.13], [3.947, 5.738, 8.842], [5.308, 9.598, 5.731], [4.627, 8.132, 5.379], [0.841, 7.464, 6.482], [4.285, 0.281, 5.313], [2.509, 2.262, 13.987], [6.352, 0.928, 13.359], [8.454, 0.947, 11.909], [7.707, 1.762, 13.129], [4.343, 5.45, 5.627], [0.034, 6.034, 9.012], [5.271, 6.491, 11.389], [8.039, 4.2, 10.242], [1.433, 6.125, 12.278], [2.281, 3.744, 11.785], [2.655, 5.618, 9.883], [6.091, 9.784, 15.627], [1.712, 0.873, 5.248], [10.378, 6.553, 12.004], [6.654, 5.814, 11.918], [4.259, 3.044, 20.506], [7.174, 8.353, 16.962], [2.928, 4.757, 14.967], [9.459, 8.29, 22.46], [1.696, 8.246, 16.947], [10.756, 3.039, 22.089], [2.845, 8.292, 20.988], [5.508, 3.04, 22.09], [6.98, 10.04, 20.698], [7.147, 1.422, 17.261], [0.442, 3.938, 13.757], [9.508, 6.539, 20.503], [9.723, 10.012, 18.352], [9.459, 1.292, 22.46], [10.756, 6.539, 22.088], [10.757, 10.039, 22.089], [8.093, 1.29, 20.985], [1.957, 4.802, 17.026], [3.03, 8.259, 18.875], [4.333, 2.845, 18.404], [6.191, 3.325, 17.891], [9.508, 10.038, 20.503], [4.21, 8.292, 22.464], [7.189, 4.806, 16.837], [10.296, 10.412, 13.779], [4.21, 4.796, 22.465], [2.844, 4.793, 20.989], [4.369, 6.738, 18.351], [5.893, 6.297, 17.188], [1.4, 4.79, 22.511], [4.21, 1.293, 22.463], [9.46, 4.791, 22.461], [1.731, 6.542, 20.7], [3.041, 6.644, 16.872], [9.51, 3.04, 20.502], [6.653, 8.289, 22.509], [8.263, 1.376, 18.9], [6.981, 3.039, 20.7], [4.727, 3.338, 13.141], [5.507, 10.039, 22.09], [9.596, 3.368, 15.078], [10.576, 9.518, 16.383], [6.652, 1.289, 22.511], [8.291, 8.318, 18.807], [1.73, 3.04, 20.701], [1.731, 10.042, 20.7], [8.094, 4.79, 20.985], [8.482, 2.932, 16.861], [2.843, 1.291, 20.989], [9.771, 6.47, 18.388], [10.764, 1.229, 18.27], [8.093, 8.29, 20.986], [4.068, 10.04, 18.359], [0.579, 4.744, 18.683], [5.436, 0.996, 18.123], [4.259, 10.041, 20.505], [5.507, 6.539, 22.089], [6.98, 6.539, 20.698], [4.259, 6.543, 20.505], [8.416, 4.778, 18.746], [3.177, 3.051, 16.802], [1.402, 8.29, 22.513], [0.469, 3.395, 16.552], [8.383, 4.858, 15.147], [9.886, 3.048, 18.401], [3.4, 4.807, 18.721], [10.98, 6.344, 16.687], [1.402, 1.289, 22.513], [2.799, 9.924, 16.865], [6.652, 4.789, 22.511], [5.49, 8.569, 18.115], [3.055, 1.297, 18.913], [2.383, 6.463, 14.201], [4.695, 1.867, 11.949], [5.591, 4.086, 15.536], [9.115, 8.749, 10.121], [6.628, 10.277, 10.555], [9.264, 6.45, 15.419], [10.878, 8.276, 18.545], [4.125, 3.322, 14.774], [4.764, 1.494, 15.27], [8.32, 6.631, 16.977], [8.14, 10.17, 17.076], [1.43, 8.049, 14.833], [4.37, 9.816, 13.543], [10.261, 8.906, 14.58], [1.912, 1.29, 17.125], [8.61, 8.319, 15.082], [0.471, 1.929, 12.234]]}, "run_times": ["melt and quench of 2 cells with the learned potential PET-MAD, 64 runs (161 atoms): 2,930 to 5,419 s each on 4 vCPUs (AMD EPYC, Intel Xeon).", "r²SCAN relaxation, 127 runs (161 atoms): 95 to 744 s each on 16 vCPUs (AMD EPYC, Intel Xeon).", "HSE06 single point, 4 runs (161 atoms): 447 to 603 s each on 16 vCPUs (AMD EPYC, Intel Xeon)."]}